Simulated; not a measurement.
{"formula": "CaMn3(P2O7)2", "space_group": "P2_1/c", "property": "infrared spectrum", "method": {"name": "r²SCAN+U (U = 1.7 eV on Mn), from the harmonic vibrations at Γ and the Born charges, with those charges from Berry phases, and with the electronic permittivity in HSE06", "program": "dft", "known_error": "In our tests of r²SCAN on 200 measured infrared and Raman lines of 41 crystals, half of the frequencies were within 1.6% and nine in ten within 7%, soft ones worst, but no intensity was compared with a measurement; none of those tests was on a magnet."}, "notes": ["In our tests HSE06's electronic permittivity was 5% below the measured one in MnO, and 7 to 25% below PBEsol+U's in four oxides.", "By symmetry, the optical modes are 30Ag + 30Bg, seen in Raman spectra alone; and 35Au + 34Bu, seen in infrared spectra alone.", "Only a few kinds of bond are examined in naming a mode's motion, so it may also stretch others.", "The lines are at their harmonic, transverse frequencies. Stability away from Γ wasn't calculated. Intensities are areas, averaged over directions and for a mole of the formula as it's written. A relative one has the largest as 100, and is null where symmetry forbids the line. Brackets give the direction of the field that is absorbed. Only the main shares of the kinetic energy are given.", "The remaining notes are on the crystal's structure and ground state.", "In our tests on oxides of divalent Mn or Ni, the gap in r²SCAN with a U was mostly too narrow, by up to 1.8 eV.", "r²SCAN+U can choose the wrong magnetic order, or give one to a crystal that really has none."], "caution": "Some of these results are doubtful; see the notes after them.", "structure": {"cell": {"a": 7.589, "b": 7.719, "c": 9.598, "beta": 111.56}, "sites": [["Ca", "2a", 0, 0, 0], ["Mn", "2b", 0.5, 0, 0], ["Mn", "4e", 0.3071, 0.1198, 0.4682], ["P", "4e", 0.1002, 0.0705, 0.706], ["P", "4e", 0.3707, 0.7054, 0.1898], ["O", "4e", 0.097, 0.5297, 0.799], ["O", "4e", 0.119, 0.1992, 0.5934], ["O", "4e", 0.1735, 0.6142, 0.1724], ["O", "4e", 0.2257, 0.1188, 0.8685], ["O", "4e", 0.3149, 0.6246, 0.6062], ["O", "4e", 0.4655, 0.5845, 0.113], ["O", "4e", 0.4802, 0.7173, 0.3573]], "relaxed_in": "r²SCAN+U (U = 1.7 eV on Mn)", "starting_structure": "a calculated one from the Materials Project"}, "values": {"infrared_active_lines": 69, "strongest_line_cm-1": 1000, "its_intensity_km_per_mol": 1363, "total_intensity_km_per_mol": 14993, "highest_polar_longitudinal_frequency_cm-1": 1230, "lines": [{"frequency_cm-1": 82, "symmetry": "Bu (⊥ b)", "relative_intensity": 1, "raman_active": false, "kinetic_energy": "O 53%, Ca 25%, Mn 17%"}, {"frequency_cm-1": 82, "symmetry": "Au (∥ b)", "relative_intensity": 0, "raman_active": false, "kinetic_energy": "Ca 36%, O 28%, Mn 20%"}, {"frequency_cm-1": 88, "symmetry": "Ag", "relative_intensity": null, "raman_active": true, "kinetic_energy": "O 77%, P 15%"}, {"frequency_cm-1": 107, "symmetry": "Bg", "relative_intensity": null, "raman_active": true, "kinetic_energy": "O 48%, Mn 45%"}, {"frequency_cm-1": 110, "symmetry": "Bu (⊥ b)", "relative_intensity": 2, "raman_active": false, "kinetic_energy": "Mn 42%, Ca 40%, O 16%"}, {"frequency_cm-1": 111, "symmetry": "Au (∥ b)", "relative_intensity": 0, "raman_active": false, "kinetic_energy": "Mn 52%, O 31%"}, {"frequency_cm-1": 113, "symmetry": "Ag", "relative_intensity": null, "raman_active": true, "kinetic_energy": "Mn 47%, O 39%"}, {"frequency_cm-1": 114, "symmetry": "Au (∥ b)", "relative_intensity": 1, "raman_active": false, "kinetic_energy": "Mn 47%, O 36%"}, {"frequency_cm-1": 117, "symmetry": "Bu (⊥ b)", "relative_intensity": 1, "raman_active": false, "kinetic_energy": "Mn 44%, O 34%"}, {"frequency_cm-1": 121, "symmetry": "Bg", "relative_intensity": null, "raman_active": true, "kinetic_energy": "O 52%, Mn 27%, P 21%"}, {"frequency_cm-1": 128, "symmetry": "Au (∥ b)", "relative_intensity": 0, "raman_active": false, "kinetic_energy": "Mn 58%, Ca 29%"}, {"frequency_cm-1": 128, "symmetry": "Bu (⊥ b)", "relative_intensity": 3, "raman_active": false, "kinetic_energy": "Mn 50%, O 23%, Ca 21%"}, {"frequency_cm-1": 129, "symmetry": "Bu (⊥ b)", "relative_intensity": 4, "raman_active": false, "kinetic_energy": "O 44%, Ca 37%"}, {"frequency_cm-1": 130, "symmetry": "Ag", "relative_intensity": null, "raman_active": true, "kinetic_energy": "O 44%, Mn 42%"}, {"frequency_cm-1": 132, "symmetry": "Au (∥ b)", "relative_intensity": 1, "raman_active": false, "kinetic_energy": "Ca 61%, Mn 18%, O 15%"}, {"frequency_cm-1": 137, "symmetry": "Bg", "relative_intensity": null, "raman_active": true, "kinetic_energy": "O 61%, P 29%", "motion": "shifts P₂O₇ groups"}, {"frequency_cm-1": 138, "symmetry": "Au (∥ b)", "relative_intensity": 6, "raman_active": false, "kinetic_energy": "O 47%, Ca 30%"}, {"frequency_cm-1": 147, "symmetry": "Ag", "relative_intensity": null, "raman_active": true, "kinetic_energy": "O 48%, Mn 36%, P 16%"}, {"frequency_cm-1": 148, "symmetry": "Bg", "relative_intensity": null, "raman_active": true, "kinetic_energy": "O 71%, P 19%"}, {"frequency_cm-1": 149, "symmetry": "Bu (⊥ b)", "relative_intensity": 6, "raman_active": false, "kinetic_energy": "Ca 34%, Mn 31%, O 29%"}, {"frequency_cm-1": 152, "symmetry": "Bu (⊥ b)", "relative_intensity": 8, "raman_active": false, "kinetic_energy": "O 46%, Mn 38%"}, {"frequency_cm-1": 158, "symmetry": "Bu (⊥ b)", "relative_intensity": 8, "raman_active": false, "kinetic_energy": "O 53%, Ca 30%"}, {"frequency_cm-1": 160, "symmetry": "Ag", "relative_intensity": null, "raman_active": true, "kinetic_energy": "O 66%, P 28%", "motion": "shifts P₂O₇ groups"}, {"frequency_cm-1": 161, "symmetry": "Au (∥ b)", "relative_intensity": 9, "raman_active": false, "kinetic_energy": "O 44%, Ca 24%, Mn 20%"}, {"frequency_cm-1": 165, "symmetry": "Au (∥ b)", "relative_intensity": 0, "raman_active": false, "kinetic_energy": "O 59%, Mn 27%"}, {"frequency_cm-1": 169, "symmetry": "Bg", "relative_intensity": null, "raman_active": true, "kinetic_energy": "O 59%, Mn 32%"}, {"frequency_cm-1": 177, "symmetry": "Au (∥ b)", "relative_intensity": 4, "raman_active": false, "kinetic_energy": "O 47%, Mn 34%"}, {"frequency_cm-1": 179, "symmetry": "Ag", "relative_intensity": null, "raman_active": true, "kinetic_energy": "O 61%, P 23%, Mn 16%"}, {"frequency_cm-1": 187, "symmetry": "Bg", "relative_intensity": null, "raman_active": true, "kinetic_energy": "O 57%, Mn 30%"}, {"frequency_cm-1": 188, "symmetry": "Bu (⊥ b)", "relative_intensity": 5, "raman_active": false, "kinetic_energy": "O 57%, Mn 28%"}, {"frequency_cm-1": 192, "symmetry": "Au (∥ b)", "relative_intensity": 3, "raman_active": false, "kinetic_energy": "O 39%, Mn 33%, Ca 21%"}, {"frequency_cm-1": 192, "symmetry": "Ag", "relative_intensity": null, "raman_active": true, "kinetic_energy": "O 67%, Mn 29%", "motion": "bends P₂O₇ groups"}, {"frequency_cm-1": 197, "symmetry": "Bg", "relative_intensity": null, "raman_active": true, "kinetic_energy": "O 53%, Mn 41%"}, {"frequency_cm-1": 198, "symmetry": "Bu (⊥ b)", "relative_intensity": 21, "raman_active": false, "kinetic_energy": "Ca 36%, O 31%, Mn 22%"}, {"frequency_cm-1": 198, "symmetry": "Au (∥ b)", "relative_intensity": 0, "raman_active": false, "kinetic_energy": "Mn 38%, O 37%, Ca 15%"}, {"frequency_cm-1": 210, "symmetry": "Au (∥ b)", "relative_intensity": 3, "raman_active": false, "kinetic_energy": "Mn 37%, O 36%"}, {"frequency_cm-1": 211, "symmetry": "Ag", "relative_intensity": null, "raman_active": true, "kinetic_energy": "O 80%, P 16%", "motion": "turns P₂O₇ groups"}, {"frequency_cm-1": 216, "symmetry": "Bu (⊥ b)", "relative_intensity": 8, "raman_active": false, "kinetic_energy": "Mn 50%, O 28%, Ca 15%"}, {"frequency_cm-1": 218, "symmetry": "Bg", "relative_intensity": null, "raman_active": true, "kinetic_energy": "O 57%, Mn 25%, P 18%"}, {"frequency_cm-1": 218, "symmetry": "Au (∥ b)", "relative_intensity": 2, "raman_active": false, "kinetic_energy": "O 77%, Mn 16%"}, {"frequency_cm-1": 219, "symmetry": "Bg", "relative_intensity": null, "raman_active": true, "kinetic_energy": "O 75%, Mn 19%", "motion": "bends P₂O₇ groups"}, {"frequency_cm-1": 223, "symmetry": "Bu (⊥ b)", "relative_intensity": 28, "raman_active": false, "kinetic_energy": "Mn 74%, O 20%"}, {"frequency_cm-1": 226, "symmetry": "Ag", "relative_intensity": null, "raman_active": true, "kinetic_energy": "O 85%", "motion": "bends P₂O₇ groups"}, {"frequency_cm-1": 229, "symmetry": "Au (∥ b)", "relative_intensity": 15, "raman_active": false, "kinetic_energy": "O 59%, Ca 20%, Mn 17%"}, {"frequency_cm-1": 241, "symmetry": "Ag", "relative_intensity": null, "raman_active": true, "kinetic_energy": "Mn 54%, O 36%"}, {"frequency_cm-1": 241, "symmetry": "Bu (⊥ b)", "relative_intensity": 3, "raman_active": false, "kinetic_energy": "O 71%"}, {"frequency_cm-1": 244, "symmetry": "Bg", "relative_intensity": null, "raman_active": true, "kinetic_energy": "O 64%, Mn 20%, P 16%"}, {"frequency_cm-1": 250, "symmetry": "Bg", "relative_intensity": null, "raman_active": true, "kinetic_energy": "O 65%, P 18%, Mn 17%"}, {"frequency_cm-1": 250, "symmetry": "Ag", "relative_intensity": null, "raman_active": true, "kinetic_energy": "O 54%, Mn 30%, P 16%", "motion": "stretches Mn–O"}, {"frequency_cm-1": 250, "symmetry": "Bu (⊥ b)", "relative_intensity": 34, "raman_active": false, "kinetic_energy": "O 49%, Mn 42%"}, {"frequency_cm-1": 254, "symmetry": "Au (∥ b)", "relative_intensity": 1, "raman_active": false, "kinetic_energy": "Mn 59%, O 27%"}, {"frequency_cm-1": 268, "symmetry": "Bu (⊥ b)", "relative_intensity": 3, "raman_active": false, "kinetic_energy": "O 61%, Mn 25%", "motion": "stretches Mn–O"}, {"frequency_cm-1": 269, "symmetry": "Bg", "relative_intensity": null, "raman_active": true, "kinetic_energy": "O 79%", "motion": "bends P₂O₇ groups"}, {"frequency_cm-1": 274, "symmetry": "Ag", "relative_intensity": null, "raman_active": true, "kinetic_energy": "O 76%", "motion": "bends P₂O₇ groups"}, {"frequency_cm-1": 279, "symmetry": "Au (∥ b)", "relative_intensity": 1, "raman_active": false, "kinetic_energy": "O 49%, Mn 41%", "motion": "stretches Mn–O"}, {"frequency_cm-1": 284, "symmetry": "Au (∥ b)", "relative_intensity": 10, "raman_active": false, "kinetic_energy": "O 74%, Mn 16%", "motion": "bends P₂O₇ groups"}, {"frequency_cm-1": 288, "symmetry": "Bu (⊥ b)", "relative_intensity": 12, "raman_active": false, "kinetic_energy": "O 63%, Mn 27%", "motion": "stretches Mn–O"}, {"frequency_cm-1": 348, "symmetry": "Au (∥ b)", "relative_intensity": 0, "raman_active": false, "kinetic_energy": "O 88%", "motion": "bends P₂O₇ groups"}, {"frequency_cm-1": 348, "symmetry": "Ag", "relative_intensity": null, "raman_active": true, "kinetic_energy": "O 94%", "motion": "bends P₂O₇ groups"}, {"frequency_cm-1": 360, "symmetry": "Bg", "relative_intensity": null, "raman_active": true, "kinetic_energy": "O 89%", "motion": "bends P₂O₇ groups"}, {"frequency_cm-1": 362, "symmetry": "Ag", "relative_intensity": null, "raman_active": true, "kinetic_energy": "O 93%", "motion": "bends P₂O₇ groups"}, {"frequency_cm-1": 366, "symmetry": "Au (∥ b)", "relative_intensity": 0, "raman_active": false, "kinetic_energy": "O 86%", "motion": "bends P₂O₇ groups"}, {"frequency_cm-1": 367, "symmetry": "Ag", "relative_intensity": null, "raman_active": true, "kinetic_energy": "O 94%", "motion": "bends P₂O₇ groups"}, {"frequency_cm-1": 369, "symmetry": "Bu (⊥ b)", "relative_intensity": 1, "raman_active": false, "kinetic_energy": "O 87%", "motion": "bends P₂O₇ groups"}, {"frequency_cm-1": 370, "symmetry": "Bg", "relative_intensity": null, "raman_active": true, "kinetic_energy": "O 85%", "motion": "bends P₂O₇ groups"}, {"frequency_cm-1": 373, "symmetry": "Bu (⊥ b)", "relative_intensity": 0, "raman_active": false, "kinetic_energy": "O 83%", "motion": "bends P₂O₇ groups"}, {"frequency_cm-1": 380, "symmetry": "Au (∥ b)", "relative_intensity": 0, "raman_active": false, "kinetic_energy": "O 92%", "motion": "bends P₂O₇ groups"}, {"frequency_cm-1": 386, "symmetry": "Bu (⊥ b)", "relative_intensity": 3, "raman_active": false, "kinetic_energy": "O 86%", "motion": "bends P₂O₇ groups"}, {"frequency_cm-1": 395, "symmetry": "Bg", "relative_intensity": null, "raman_active": true, "kinetic_energy": "O 89%", "motion": "bends P₂O₇ groups"}, {"frequency_cm-1": 440, "symmetry": "Bg", "relative_intensity": null, "raman_active": true, "kinetic_energy": "O 92%", "motion": "bends P₂O₇ groups"}, {"frequency_cm-1": 446, "symmetry": "Bu (⊥ b)", "relative_intensity": 3, "raman_active": false, "kinetic_energy": "O 92%", "motion": "bends P₂O₇ groups"}, {"frequency_cm-1": 460, "symmetry": "Bg", "relative_intensity": null, "raman_active": true, "kinetic_energy": "O 92%", "motion": "bends P₂O₇ groups"}, {"frequency_cm-1": 460, "symmetry": "Au (∥ b)", "relative_intensity": 1, "raman_active": false, "kinetic_energy": "O 89%", "motion": "bends P₂O₇ groups"}, {"frequency_cm-1": 460, "symmetry": "Ag", "relative_intensity": null, "raman_active": true, "kinetic_energy": "O 91%", "motion": "bends P₂O₇ groups"}, {"frequency_cm-1": 461, "symmetry": "Bu (⊥ b)", "relative_intensity": 5, "raman_active": false, "kinetic_energy": "O 91%", "motion": "bends P₂O₇ groups"}, {"frequency_cm-1": 467, "symmetry": "Ag", "relative_intensity": null, "raman_active": true, "kinetic_energy": "O 95%", "motion": "bends P₂O₇ groups"}, {"frequency_cm-1": 485, "symmetry": "Au (∥ b)", "relative_intensity": 3, "raman_active": false, "kinetic_energy": "O 88%", "motion": "bends P₂O₇ groups"}, {"frequency_cm-1": 502, "symmetry": "Ag", "relative_intensity": null, "raman_active": true, "kinetic_energy": "O 72%, P 28%", "motion": "bends P₂O₇ groups"}, {"frequency_cm-1": 504, "symmetry": "Bg", "relative_intensity": null, "raman_active": true, "kinetic_energy": "O 74%, P 25%", "motion": "bends P₂O₇ groups"}, {"frequency_cm-1": 506, "symmetry": "Au (∥ b)", "relative_intensity": 1, "raman_active": false, "kinetic_energy": "O 76%, P 22%", "motion": "bends P₂O₇ groups"}, {"frequency_cm-1": 511, "symmetry": "Bu (⊥ b)", "relative_intensity": 7, "raman_active": false, "kinetic_energy": "O 76%, P 22%", "motion": "bends P₂O₇ groups"}, {"frequency_cm-1": 523, "symmetry": "Ag", "relative_intensity": null, "raman_active": true, "kinetic_energy": "O 70%, P 29%", "motion": "bends P₂O₇ groups"}, {"frequency_cm-1": 526, "symmetry": "Au (∥ b)", "relative_intensity": 14, "raman_active": false, "kinetic_energy": "O 70%, P 29%", "motion": "bends P₂O₇ groups"}, {"frequency_cm-1": 532, "symmetry": "Bu (⊥ b)", "relative_intensity": 4, "raman_active": false, "kinetic_energy": "O 73%, P 25%", "motion": "bends P₂O₇ groups"}, {"frequency_cm-1": 533, "symmetry": "Bg", "relative_intensity": null, "raman_active": true, "kinetic_energy": "O 76%, P 22%", "motion": "bends P₂O₇ groups"}, {"frequency_cm-1": 546, "symmetry": "Ag", "relative_intensity": null, "raman_active": true, "kinetic_energy": "O 70%, P 30%", "motion": "bends P₂O₇ groups"}, {"frequency_cm-1": 548, "symmetry": "Au (∥ b)", "relative_intensity": 42, "raman_active": false, "kinetic_energy": "O 67%, P 30%", "motion": "bends P₂O₇ groups"}, {"frequency_cm-1": 551, "symmetry": "Bg", "relative_intensity": null, "raman_active": true, "kinetic_energy": "O 63%, P 37%", "motion": "bends P₂O₇ groups"}, {"frequency_cm-1": 558, "symmetry": "Bu (⊥ b)", "relative_intensity": 17, "raman_active": false, "kinetic_energy": "O 75%, P 23%", "motion": "bends P₂O₇ groups"}, {"frequency_cm-1": 561, "symmetry": "Bu (⊥ b)", "relative_intensity": 52, "raman_active": false, "kinetic_energy": "O 67%, P 30%", "motion": "bends P₂O₇ groups"}, {"frequency_cm-1": 567, "symmetry": "Au (∥ b)", "relative_intensity": 10, "raman_active": false, "kinetic_energy": "O 74%, P 24%", "motion": "bends P₂O₇ groups"}, {"frequency_cm-1": 573, "symmetry": "Ag", "relative_intensity": null, "raman_active": true, "kinetic_energy": "O 74%, P 25%", "motion": "bends P₂O₇ groups"}, {"frequency_cm-1": 576, "symmetry": "Bg", "relative_intensity": null, "raman_active": true, "kinetic_energy": "O 80%, P 20%", "motion": "bends P₂O₇ groups"}, {"frequency_cm-1": 589, "symmetry": "Au (∥ b)", "relative_intensity": 1, "raman_active": false, "kinetic_energy": "O 80%, P 19%", "motion": "bends P₂O₇ groups"}, {"frequency_cm-1": 597, "symmetry": "Ag", "relative_intensity": null, "raman_active": true, "kinetic_energy": "O 77%, P 21%", "motion": "bends P₂O₇ groups"}, {"frequency_cm-1": 603, "symmetry": "Bg", "relative_intensity": null, "raman_active": true, "kinetic_energy": "O 85%", "motion": "bends P₂O₇ groups"}, {"frequency_cm-1": 606, "symmetry": "Bu (⊥ b)", "relative_intensity": 4, "raman_active": false, "kinetic_energy": "O 82%, P 16%", "motion": "bends P₂O₇ groups"}, {"frequency_cm-1": 717, "symmetry": "Au (∥ b)", "relative_intensity": 3, "raman_active": false, "kinetic_energy": "P 55%, O 44%", "motion": "stretches P–O symmetrically"}, {"frequency_cm-1": 718, "symmetry": "Ag", "relative_intensity": null, "raman_active": true, "kinetic_energy": "P 54%, O 46%", "motion": "stretches P–O symmetrically"}, {"frequency_cm-1": 729, "symmetry": "Bu (⊥ b)", "relative_intensity": 8, "raman_active": false, "kinetic_energy": "P 52%, O 48%", "motion": "stretches P–O symmetrically"}, {"frequency_cm-1": 731, "symmetry": "Bg", "relative_intensity": null, "raman_active": true, "kinetic_energy": "P 52%, O 48%", "motion": "stretches P–O symmetrically"}, {"frequency_cm-1": 924, "symmetry": "Bg", "relative_intensity": null, "raman_active": true, "kinetic_energy": "O 82%, P 18%", "motion": "stretches P–O"}, {"frequency_cm-1": 926, "symmetry": "Ag", "relative_intensity": null, "raman_active": true, "kinetic_energy": "O 81%, P 19%", "motion": "stretches P–O"}, {"frequency_cm-1": 931, "symmetry": "Au (∥ b)", "relative_intensity": 67, "raman_active": false, "kinetic_energy": "O 82%, P 18%", "motion": "stretches P–O"}, {"frequency_cm-1": 936, "symmetry": "Bu (⊥ b)", "relative_intensity": 80, "raman_active": false, "kinetic_energy": "O 81%, P 19%", "motion": "stretches P–O"}, {"frequency_cm-1": 1000, "symmetry": "Bu (⊥ b)", "relative_intensity": 100, "raman_active": false, "kinetic_energy": "O 77%, P 22%", "motion": "stretches P–O"}, {"frequency_cm-1": 1003, "symmetry": "Au (∥ b)", "relative_intensity": 4, "raman_active": false, "kinetic_energy": "O 78%, P 22%", "motion": "stretches P–O"}, {"frequency_cm-1": 1015, "symmetry": "Bg", "relative_intensity": null, "raman_active": true, "kinetic_energy": "O 88%", "motion": "stretches P–O"}, {"frequency_cm-1": 1021, "symmetry": "Ag", "relative_intensity": null, "raman_active": true, "kinetic_energy": "O 93%", "motion": "stretches P–O antisymmetrically"}, {"frequency_cm-1": 1028, "symmetry": "Au (∥ b)", "relative_intensity": 13, "raman_active": false, "kinetic_energy": "O 93%", "motion": "stretches P–O"}, {"frequency_cm-1": 1033, "symmetry": "Bu (⊥ b)", "relative_intensity": 23, "raman_active": false, "kinetic_energy": "O 91%", "motion": "stretches P–O"}, {"frequency_cm-1": 1034, "symmetry": "Bg", "relative_intensity": null, "raman_active": true, "kinetic_energy": "O 85%", "motion": "stretches P–O"}, {"frequency_cm-1": 1042, "symmetry": "Ag", "relative_intensity": null, "raman_active": true, "kinetic_energy": "O 82%, P 18%", "motion": "stretches P–O symmetrically"}, {"frequency_cm-1": 1057, "symmetry": "Ag", "relative_intensity": null, "raman_active": true, "kinetic_energy": "O 61%, P 39%", "motion": "stretches P–O antisymmetrically"}, {"frequency_cm-1": 1065, "symmetry": "Au (∥ b)", "relative_intensity": 21, "raman_active": false, "kinetic_energy": "O 65%, P 35%", "motion": "stretches P–O antisymmetrically"}, {"frequency_cm-1": 1066, "symmetry": "Bu (⊥ b)", "relative_intensity": 59, "raman_active": false, "kinetic_energy": "O 65%, P 35%", "motion": "stretches P–O"}, {"frequency_cm-1": 1071, "symmetry": "Bg", "relative_intensity": null, "raman_active": true, "kinetic_energy": "O 61%, P 39%", "motion": "stretches P–O antisymmetrically"}, {"frequency_cm-1": 1088, "symmetry": "Bu (⊥ b)", "relative_intensity": 95, "raman_active": false, "kinetic_energy": "O 57%, P 43%", "motion": "stretches P–O antisymmetrically"}, {"frequency_cm-1": 1090, "symmetry": "Au (∥ b)", "relative_intensity": 59, "raman_active": false, "kinetic_energy": "O 59%, P 40%", "motion": "stretches P–O antisymmetrically"}, {"frequency_cm-1": 1096, "symmetry": "Ag", "relative_intensity": null, "raman_active": true, "kinetic_energy": "O 58%, P 42%", "motion": "stretches P–O antisymmetrically"}, {"frequency_cm-1": 1123, "symmetry": "Au (∥ b)", "relative_intensity": 15, "raman_active": false, "kinetic_energy": "O 55%, P 45%", "motion": "stretches P–O antisymmetrically"}, {"frequency_cm-1": 1126, "symmetry": "Ag", "relative_intensity": null, "raman_active": true, "kinetic_energy": "O 58%, P 42%", "motion": "stretches P–O antisymmetrically"}, {"frequency_cm-1": 1129, "symmetry": "Bu (⊥ b)", "relative_intensity": 60, "raman_active": false, "kinetic_energy": "O 55%, P 45%", "motion": "stretches P–O antisymmetrically"}, {"frequency_cm-1": 1131, "symmetry": "Bg", "relative_intensity": null, "raman_active": true, "kinetic_energy": "O 56%, P 44%", "motion": "stretches P–O antisymmetrically"}, {"frequency_cm-1": 1141, "symmetry": "Ag", "relative_intensity": null, "raman_active": true, "kinetic_energy": "O 56%, P 44%", "motion": "stretches P–O antisymmetrically"}, {"frequency_cm-1": 1163, "symmetry": "Au (∥ b)", "relative_intensity": 40, "raman_active": false, "kinetic_energy": "O 55%, P 45%", "motion": "stretches P–O antisymmetrically"}, {"frequency_cm-1": 1168, "symmetry": "Bg", "relative_intensity": null, "raman_active": true, "kinetic_energy": "O 56%, P 44%", "motion": "stretches P–O antisymmetrically"}, {"frequency_cm-1": 1175, "symmetry": "Bu (⊥ b)", "relative_intensity": 79, "raman_active": false, "kinetic_energy": "O 55%, P 45%", "motion": "stretches P–O antisymmetrically"}, {"frequency_cm-1": 1214, "symmetry": "Bg", "relative_intensity": null, "raman_active": true, "kinetic_energy": "O 56%, P 44%", "motion": "stretches P–O antisymmetrically"}]}, "ground_state": {"method": "r²SCAN+U", "program": "dft", "energy_above_hull_meV_per_atom": 10, "magnetic_order": "ferrimagnetic", "kind_of_order_is_decided_in_this_method": false}, "notes_on_the_results": {"notes": ["The second strongest line, at 1088 cm⁻¹, is 95% as strong as the strongest, so a small error could make them change places.", "The Born charges, as means over directions and each element's atoms, are 2.59 for Ca, 2.46 for Mn, 3.54 for P and −1.72 for O. A line's dipole needn't follow from the mean Born charges, since their principal values run from −3.31 to −1.01 for O.", "The remaining notes are on the crystal's structure and ground state.", "The magnetic order is undecided, since the lowest states are too close to rank with confidence.", "The gap depends on the order: in r²SCAN+U and on the same k-points, another state, with opposed spins and no net moment, has a gap that is 0.08 eV wider."]}, "run_times": {"this_property": ["r²SCAN+U finite-difference Γ-point phonons with their ground state (44 atoms, 3×3×3 k-mesh, spin-polarised): 22 min on 16 vCPUs (AMD EPYC).", "r²SCAN+U single point with Berry-phase polarisation, 67 runs (44 atoms, 3×3×3 k-mesh, spin-polarised): 13 s to 1.7 min each on 16 vCPUs, summing to 39 min.", "HSE06 single point (44 atoms, 6 k-points, spin-polarised): 34 s on 16 vCPUs (AMD EPYC).", "HSE06 DFPT permittivity and Born charges with their ground state (44 atoms, 6 k-points, further k-points of its own for the field's response, spin-polarised): 26 min on 32 vCPUs (Intel Xeon).", "Together these used 30 vCPU-hours."]}}